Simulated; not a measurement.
{"title": "On ScF₃(100) at its fivefold site, one Sc atom takes 1 NH₂ in exchange for the surface's halide", "sort": "ligand exchange", "process": "A model of a step in thermal atomic layer etching. Materials and reagents are varied systematically, so this pair needn't be a known or workable etch.", "surface": "ScF₃(100) at its fivefold site. The reacting atom is one of the top Sc atoms, chosen for its low coordination. It starts with 5 F as neighbours, of which no F is terminal.", "notation": "Each energy is that of its equation's right side less the left, so it's negative where energy is released. What isn't in square brackets is a gas.", "series": [{"series": "On fluorides and fluorinated surfaces, a metal atom takes 1 NH₂ in exchange for the surface's halide", "what_changes": "the surface", "here": "ScF₃(100) at its fivefold site"}, {"series": "On ScF₃(100) at its fivefold site, one Sc atom takes 1 of an anionic ligand in exchange for the surface's halide", "what_changes": "the ligand", "here": "NH₂"}, {"series": "On ScF₃(100) at its fivefold site, one Sc atom takes one NH₂ after another", "what_changes": "their number", "here": 1}], "method": {"slab": "The slab was cut from the crystal, at r²SCAN+rVV10's lattice, as a stoichiometric and nonpolar one whose ending the learned potential PET-MAD chose. Both its sides were relaxed in r²SCAN+rVV10 before its lowest atoms were held. For this record DFT relaxed all but the 35 held atoms of the slab's 120 (Sc₃₀F₉₀), in a periodic cell of 12.72 by 12.72 Å at 90° (1.62 nm²) that is 32.5 Å high.", "dft": "Plane-wave PAW DFT in our DFT code, with a cutoff of 570 eV (around which the plane waves fade out), the Γ point alone, Gaussian smearing of 0.02 eV and a dipole correction. Each gas is one molecule in a box, at the same cutoff. Structures were converged on r²SCAN+rVV10's own forces, to 0.03 eV/Å unless a doubt says otherwise, by our optimiser, in which a learned potential only chooses the next point. Each energy is then a single point with a search for lower electronic states, magnetic ones included. The values in HSE06-D3(BJ), rev-vdW-DF2, RPBE and ωB97M-V are such single points on r²SCAN+rVV10's structures, and not those methods' own minima or saddles. RPBE has no dispersion term, so can put a state that dispersion binds, as it does a large adsorbed molecule, far too high.", "search": "Each changed surface was searched with the potential PET-MAD-S 1.6, learned from r²SCAN without spin, with D3(BJ) added, in 144 to 528 relaxations from random starts, short hot dynamics, ligands placed anew and hops of anions. Only forms in which every ligand is whole and bonded to the reacting atom, and no other metal atom has moved by over 1.6 Å, were counted. Those counts include a deeper search, from new starts and with more moves of anions, for the surface without its Sc atom and 3 F. The vacancy was also searched without the limit on moves. More starts were then made from these states' forms and their relatives' (with other ligands, or more or fewer, on this slab or a like one), and most were first relaxed and ranked with a second learned potential. Such a start led DFT to the given form of [the surface without its Sc atom and 3 F] and [the surface without its Sc atom and 3 F, with its other metal atoms free to change sites]. This record's counts and times leave out that ranking, and the starts that weren't kept. Molecules' shapes and spins were searched with the learned potential OrbMol-v2. DFT relaxed the lowest one or few of each, and its own lowest is given. A lower form may exist.", "crystal": "The bulk crystal is ScF₃ in the space group Pm-3m, relaxed in r²SCAN+rVV10, with a 5×5×5 mesh of k-points."}, "known_errors": ["This sort missed our check against the temperatures at which chlorosilanes and TiCl₄ begin to etch fluoride powders, which tests only an order. Over 17 cases, the energy of an atom's whole removal from one flat face in r²SCAN+rVV10 put 28 of 38 like pairs (74%) in the measured order, where the mark was 75% and chance gives 50%. Those cases rest on seven slabs, and no other ligand or sort of surface was tested.", "A search with twice the effort and another seed led DFT to a form of one of the changed surfaces over 0.1 eV lower in 11 of 46 repeated cases (by up to 1.33 eV). Those repeats were made without any deeper search. On halides, slabs with 1.5 to 2.1 times the atoms changed 12 cases' energies by 0.076 eV on average (2.1% of their mean size), and by at most 0.22. VASP, on the same structures and where it found the same total moments, changed 26 cases' energies by 0.035 eV on average (1.3% of their mean size), and by at most 0.18. A finer k-mesh changed 24 cases' energies by 0.007 eV on average (0.2% of their mean size), and by at most 0.08.", "With two or more ligands on the atom, one search alone can miss a far lower form. ", "Molecules and crystals passed our check of the changes between like cases, against measured or tabulated enthalpies, which include the vibrations that these energies lack. r²SCAN+rVV10's mean errors, with their shares of the enthalpies' mean size, were 0.17 eV (5%) for 19 sublimations of halides, 0.10 eV (9%) for 13 gaseous dimers and adducts, 0.31 eV (33%) for 9 gas reactions that each exchange two to four F for Cl (half of it from InF₃ alone) and 0.33 eV (35%) for 4 reactions that form gaseous acetylacetonates. In the first two groups its values mostly lie above the enthalpies. On r²SCAN+rVV10's structures the four shares were 4, 8, 50 and 52% in HSE06-D3(BJ); 11, 10, 39 and 46% in rev-vdW-DF2; 43, 42, 41 and 53% in RPBE; 4, 5, 35 and 24% in ωB97M-V.", "Energies are electronic ones, extrapolated to no smearing, with no zero-point, thermal or entropy terms and no spin–orbit coupling. They hold for this slab and coverage, and the slab's size wasn't varied for this case.", "These are differences between minima. No barrier was calculated, nor any decomposition of the ligands, and each gas is the one written molecule, though some would condense or form larger ones."], "doubts": ["Some of these results are doubtful; see the notes after them."], "values": [{"quantity": "energy to take up the last ligand from its acid", "definition": "[the starting surface] + NH₃ → [the surface with 1 NH₂ on its Sc atom and 1 F fewer] + HF", "eV": {"r²SCAN+rVV10": 1.02, "HSE06-D3(BJ)": 1.02, "rev-vdW-DF2": 1.02, "RPBE": 1.21, "ωB97M-V": 0.91}, "agreement": "The 4 methods with dispersion agree on the sign, and span 0.11 eV, or 11% of r²SCAN+rVV10's value. RPBE, without dispersion, has the same sign as r²SCAN+rVV10."}, {"quantity": "energy for the atom to leave with its ligands", "definition": "[the surface with 1 NH₂ on its Sc atom and 1 F fewer] → [the surface without its Sc atom and 3 F] + ScF₂(NH₂)", "eV": {"r²SCAN+rVV10": 5.31, "HSE06-D3(BJ)": 5.73, "rev-vdW-DF2": 5.0, "RPBE": 4.61, "ωB97M-V": 5.42}, "agreement": "The 4 methods with dispersion agree on the sign, and span 0.73 eV, or 14% of r²SCAN+rVV10's value. RPBE, without dispersion, has the same sign as r²SCAN+rVV10."}, {"quantity": "energy for the atom to leave as its plain halide", "definition": "[the starting surface] → [the surface without its Sc atom and 3 F] + ScF₃", "eV": {"r²SCAN+rVV10": 5.04, "HSE06-D3(BJ)": 5.53, "rev-vdW-DF2": 4.78, "RPBE": 4.57, "ωB97M-V": 5.09}, "agreement": "The 4 methods with dispersion agree on the sign, and span 0.75 eV, or 15% of r²SCAN+rVV10's value. RPBE, without dispersion, has the same sign as r²SCAN+rVV10."}, {"quantity": "energy of the whole removal from this site", "definition": "[the starting surface] + NH₃ → [the surface without its Sc atom and 3 F] + ScF₂(NH₂) + HF", "eV": {"r²SCAN+rVV10": 6.33, "HSE06-D3(BJ)": 6.75, "rev-vdW-DF2": 6.02, "RPBE": 5.83, "ωB97M-V": 6.34}, "agreement": "The 4 methods with dispersion agree on the sign, and span 0.73 eV, or 12% of r²SCAN+rVV10's value. RPBE, without dispersion, has the same sign as r²SCAN+rVV10."}, {"quantity": "energy of the vacancy's healing", "definition": "[the surface without its Sc atom and 3 F] → [the surface without its Sc atom and 3 F, with its other metal atoms free to change sites]", "eV": {"r²SCAN+rVV10": -0.47, "HSE06-D3(BJ)": -0.46, "rev-vdW-DF2": -0.44, "ωB97M-V": -0.5}}, {"quantity": "energy of the whole removal from the bulk crystal", "definition": "[one Sc atom's share of the bulk crystal] + NH₃ → ScF₂(NH₂) + HF", "eV": {"r²SCAN+rVV10": 5.05, "HSE06-D3(BJ)": 4.92, "rev-vdW-DF2": 4.51, "RPBE": 3.74, "ωB97M-V": 5.03}, "agreement": "The 4 methods with dispersion agree on the sign, and span 0.54 eV, or 11% of r²SCAN+rVV10's value. RPBE, without dispersion, has the same sign as r²SCAN+rVV10."}], "notes": ["The energies of leaving and removal are to the vacancy at the atom's own site. Adding the energy of healing gives them once its neighbours have moved. The healed form includes a wider rearrangement of the slab."], "states": {"about": "All of these are r²SCAN+rVV10's, unless a key names another method. An atom's number is its place in the cell, and a bonded neighbour is any atom within about 1.3 times the sum of the covalent radii. A slab's gap and edges are those of the whole thin slab at its k-points, surface states and underside included, so they aren't the material's own. Where a molecule has no bound empty level, its LUMO is a state of its box. The dipole is the whole cell's, and is positive where its positive end is on top. Numbers differ from state to state. Positions are those of the reacting atom, its ligands and their bonded neighbours, or of the atoms around a vacancy, with the vacuum along +z.", "each": [{"state": "the starting surface", "formula": "Sc₃₀F₉₀", "bonded_neighbours_Å": {"Sc23": "F70 1.92, F97 1.98, F98 1.99, F99 1.99, F92 1.99"}, "bonds_that_tie_it_to_the_surface_Å": {"Sc23": [1.92, 1.98, 1.99, 1.99, 1.99]}, "bader_charges_e": {"Sc23": 2.27}, "gap_eV": {"r²SCAN+rVV10": 5.96, "HSE06-D3(BJ)": 7.66}, "band_edges_from_the_vacuum_eV": {"r²SCAN+rVV10": {"highest_filled": -10.08, "lowest_empty": -4.12}, "HSE06-D3(BJ)": {"highest_filled": -11.18, "lowest_empty": -3.52}}, "dipole_e_Å": 0.01, "positions_Å": "Sc23 8.91 1.27 15.91; F70 8.82 1.41 13.99; F92 10.78 0.63 16.08; F97 9.55 3.12 16.28; F98 7.06 1.87 16.30; F99 8.31 -0.61 16.11"}, {"state": "the surface with 1 NH₂ on its Sc atom and 1 F fewer", "formula": "Sc₃₀NH₂F₈₉", "other_starts_relaxed_by_dft_lie_higher_by_eV": [0.2, 0.23, 0.25], "bonded_neighbours_Å": {"Sc23": "F97 2.01, F99 2.01, F70 2.01, F98 2.09, F92 2.10, N120 2.28"}, "bonds_that_tie_it_to_the_surface_Å": {"Sc23": [2.01, 2.01, 2.01, 2.09, 2.1]}, "ligands'_bonds_to_metal_atoms_Å": ["NH₂: N120–Sc23 2.28, N120–Sc30 2.21"], "rise_from_its_starting_place_Å": -0.02, "bader_charges_e": {"Sc23": 2.25, "N120": -1.35, "sum over the ligands": -0.62}, "gap_eV": {"r²SCAN+rVV10": 4.59, "HSE06-D3(BJ)": 6.02}, "band_edges_from_the_vacuum_eV": {"r²SCAN+rVV10": {"highest_filled": -8.12, "lowest_empty": -3.53}, "HSE06-D3(BJ)": {"highest_filled": -8.91, "lowest_empty": -2.89}}, "dipole_e_Å": 0.54, "positions_Å": "Sc23 9.20 1.17 15.89; Sc30 12.47 0.08 16.05; F70 8.68 1.45 13.96; F92 10.96 0.68 14.87; F97 9.73 3.09 16.18; F98 7.24 1.80 16.30; F99 8.45 -0.69 15.96; N120 10.80 0.60 17.40; H121 10.98 1.39 18.02; H122 10.50 -0.16 18.01"}, {"state": "NH₃", "formula": "NH₃", "bonded_neighbours_Å": {"H1": "N2 1.01"}, "bader_charges_e": {"H1": 0.35, "N2": -1.05}}, {"state": "HF", "formula": "HF", "bonded_neighbours_Å": {"H1": "F2 0.92"}, "bader_charges_e": {"H1": 0.72, "F2": -0.72}}, {"state": "the surface without its Sc atom and 3 F", "formula": "Sc₂₉F₈₇", "other_starts_relaxed_by_dft_lie_higher_by_eV": [0.4, 0.5, 0.62, 0.79], "bonded_neighbours_Å": {"Sc13": "F39 1.91, F69 2.00, F68 2.00, F70 2.00, F61 2.01", "Sc25": "F100 1.99, F109 2.03, F77 2.04, F90 2.04, F99 2.08, F101 2.21", "Sc23": "F97 2.00, F108 2.01, F95 2.02, F71 2.03, F92 2.11, F96 2.16", "Sc24": "F74 1.98, F98 2.00, F94 2.00, F108 2.13, F97 2.13, F99 2.14", "Sc28": "F86 2.00, F105 2.01, F106 2.03, F89 2.04, F109 2.11, F100 2.14", "F95": "Sc23 2.02, Sc22 2.11", "F90": "Sc25 2.04, Sc29 2.09"}, "gap_eV": {"r²SCAN+rVV10": 5.6, "HSE06-D3(BJ)": 7.32}, "dipole_e_Å": 0.18, "positions_Å": "Sc13 8.92 1.25 11.89; Sc23 7.74 -3.77 15.88; Sc24 6.18 -6.68 15.83; Sc25 3.96 2.60 15.89; Sc28 1.01 4.07 15.81; F90 2.55 1.25 15.30; F95 9.05 -5.18 15.27"}, {"state": "ScF₂(NH₂)", "formula": "ScNH₂F₂", "bonded_neighbours_Å": {"Sc1": "F2 1.85, F3 1.85, N4 1.98"}, "bader_charges_e": {"Sc1": 2.09, "F2": -0.73, "F3": -0.73, "N4": -1.35}, "homo_lumo_gap_eV": {"r²SCAN+rVV10": 4.0, "HSE06-D3(BJ)": 4.83}, "positions_Å": "Sc1 8.58 8.41 8.18; F2 9.33 8.39 6.48; F3 9.09 9.60 9.51; N4 7.16 7.10 8.58; H5 6.66 7.00 9.46; H6 6.79 6.40 7.95"}, {"state": "ScF₃", "formula": "ScF₃", "bonded_neighbours_Å": {"Sc1": "F3 1.84, F4 1.84, F2 1.84"}, "bader_charges_e": {"Sc1": 2.16, "F4": -0.72}}, {"state": "the surface without its Sc atom and 3 F, with its other metal atoms free to change sites", "formula": "Sc₂₉F₈₇", "other_starts_relaxed_by_dft_lie_higher_by_eV": [0.77, 0.79, 0.99, 1.0, 1.0, 1.1, 1.26], "bonded_neighbours_Å": {"Sc29": "F69 1.92, F96 1.96, F97 2.02, F91 2.02, F95 2.12", "F95": "Sc22 2.11, Sc29 2.12", "F69": "Sc29 1.92, Sc13 2.10", "F97": "Sc29 2.02, Sc23 2.17", "F96": "Sc29 1.96, Sc25 2.12", "F91": "Sc29 2.02, Sc26 2.12", "Sc26": "F81 1.95, F103 2.03, F104 2.04, F98 2.08, F109 2.09, F91 2.12", "Sc21": "F63 1.96, F105 2.04, F93 2.07, F107 2.10, F108 2.10, F92 2.10"}, "gap_eV": {"r²SCAN+rVV10": 5.53, "HSE06-D3(BJ)": 7.13}, "dipole_e_Å": 1.14}]}, "notes_on_the_results": {"doubts": ["In the surface without its Sc atom and 3 F, 3 atoms that lay over 6 Å from the site have moved by over 0.9 Å, so its energy includes a wider rearrangement, and may depend on the cell.", "Against the bulk crystal the vacancy costs 1.28 eV in r²SCAN+rVV10 but 1.83 in HSE06-D3(BJ), so its form may be peculiar to the former."]}, "run_times": ["r²SCAN+rVV10 relaxation in our DFT code, with the learned potential PET-MAD choosing the steps, 19 runs (116 to 122 atoms): 44 to 190 s each on 16 vCPUs (AMD EPYC, AMD EPYC 9755, Intel Xeon).", "r²SCAN+rVV10 single point in our DFT code, with a search for lower electronic states, 19 runs (116 to 122 atoms): 87 to 468 s each on 16 vCPUs (AMD EPYC, AMD EPYC 9755, Intel Xeon).", "search for low forms with the learned potential PET-MAD and D3(BJ), 3 runs (116 to 122 atoms): 1,024 to 2,608 s each on 16 vCPUs (Intel Xeon).", "search for low forms with the learned potential PET-MAD and D3(BJ), 3 runs (116 to 120 atoms): 1,536 to 3,007 s each on 32 vCPUs (AMD EPYC).", "rev-vdW-DF2 single point in our DFT code, with a search for lower electronic states, 4 runs (116 to 122 atoms): 55 to 153 s each on 16 vCPUs (AMD EPYC, AMD EPYC 9755, Intel Xeon).", "RPBE single point in our DFT code, with a search for lower electronic states, 4 runs (116 to 122 atoms): 38 to 184 s each on 16 vCPUs (AMD EPYC, AMD EPYC 9755, Intel Xeon).", "HSE06-D3(BJ) single point in our DFT code, with a search for lower electronic states, 4 runs (116 to 122 atoms): 18 to 24 s each on one H100.", "ωB97M-V single point in our DFT code, with a search for lower electronic states (120 atoms): 54 s on one H200.", "ωB97M-V single point in our DFT code, with a search for lower electronic states, 3 runs (116 to 122 atoms): 52 to 62 s each on one H100.", "search for a molecule's low forms with the learned potential OrbMol-v2, 4 runs (2 to 6 atoms): 13 to 19 s each on 8 vCPUs (AMD EPYC).", "r²SCAN+rVV10 relaxation of a molecule in our DFT code, with the learned potential OrbMol-v2 choosing the steps, 4 runs (2 to 6 atoms): 12 to 26 s each on 16 vCPUs (AMD EPYC, Intel Xeon).", "r²SCAN+rVV10 single point of a molecule in our DFT code, with a search for lower electronic states, 4 runs (2 to 6 atoms): 32 to 81 s each on 8 vCPUs (AMD EPYC, AMD EPYC 9755, Intel Xeon).", "rev-vdW-DF2 single point of a molecule in our DFT code, with a search for lower electronic states, 4 runs (2 to 6 atoms): 18 to 50 s each on 8 vCPUs (AMD EPYC, Intel Xeon).", "RPBE single point of a molecule in our DFT code, with a search for lower electronic states, 4 runs (2 to 6 atoms): 9 to 29 s each on 8 vCPUs (AMD EPYC, Intel Xeon).", "HSE06-D3(BJ) single point of a molecule in our DFT code, with a search for lower electronic states, 4 runs (2 to 6 atoms): 19 to 54 s each on 8 vCPUs (AMD EPYC, Intel Xeon).", "ωB97M-V single point of a molecule in our DFT code, with a search for lower electronic states, 3 runs (2 to 4 atoms): 60 to 191 s each on 8 vCPUs (AMD EPYC, Intel Xeon).", "a run of our DFT code that needed more memory (6 atoms): 101 s on 8 vCPUs (AMD EPYC 9755).", "ωB97M-V single point of a molecule in our DFT code, with a search for lower electronic states (6 atoms): 19 s on one H100.", "r²SCAN+rVV10 single point of the bulk crystal in our DFT code, with a search for lower electronic states (4 atoms): 5 s on 16 vCPUs (AMD EPYC).", "rev-vdW-DF2 single point of the bulk crystal in our DFT code, with a search for lower electronic states (4 atoms): 4 s on 16 vCPUs (AMD EPYC).", "RPBE single point of the bulk crystal in our DFT code, with a search for lower electronic states (4 atoms): 5 s on 16 vCPUs (AMD EPYC).", "HSE06-D3(BJ) single point of the bulk crystal in our DFT code, with a search for lower electronic states (4 atoms): 13 s on one H200.", "ωB97M-V single point of the bulk crystal in our DFT code, with a search for lower electronic states (4 atoms): 16 s on one H200."]}